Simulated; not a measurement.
{"formula": "Mg2CdZn2Te5", "space_group": "I-4m2", "property": "point defect", "of": {"defect": "Co on Mg's site"}, "method": {"name": "r²SCAN+rVV10 supercell at one k-point, searched from several starting structures in PBEsol, corrected for its size, and set against HSE06's band edges", "program": "VASP 6.6.1, with our DFT code for the band edges and the permittivity, and pydefect 0.10.1 for the correction", "known_error": "Twenty-nine levels of Ti to Cu, nearly all in tetrahedral semiconductors, were 0.2 eV from measured ones on average, but both in gaps of over 3.5 eV were 0.8 too high; formation energies were 0.5 eV off for Schottky and Frenkel pairs, nearly all in halides, and a like calculation of neutral oxygen vacancies was 0.8 eV off."}, "notes": ["Charges from +3 to −3 were calculated, in a supercell of 50 atoms whose images lie 9.9 Å apart. There, at one mean-value k-point, away from Γ, VASP relaxed 31 defect structures with PBEsol, and then, with r²SCAN+rVV10, the best at each charge that the defect held. A relaxation stops, often at its first step in the second functional, once it is predicted to gain under 4 meV more in the first or 8 meV in the second, and that gain is counted. One that runs out of steps may have up to 50 meV left. The size correction (after Kumagai and Oba) uses a static permittivity of 8.8 to 9.2 by axis.", "Where Co has a partly filled d or f shell, its levels are less sure, since r²SCAN misplaces such a shell.", "Only the nearest neighbours are listed, so longer bonds may be left out.", "The remaining notes are on the crystal's structure and ground state.", "The gap in r²SCAN+rVV10 is typically 20 to 30% too narrow, by our tests.", "With spin–orbit coupling a gap in r²SCAN+rVV10 is usually too narrow, so it needn't be nearer the real one than the gap without."], "caution": "Some of these results are doubtful; see the notes after them.", "structure": {"cell": {"a": 4.446, "c": 31.845}, "sites": [["Mg", "4e", 0, 0, 0.1979], ["Cd", "2a", 0, 0, 0], ["Zn", "4e", 0, 0, 0.4005], ["Te", "2c", 0, 0.5, 0.25], ["Te", "4f", 0, 0.5, 0.0538], ["Te", "4f", 0, 0.5, 0.6456]], "relaxed_in": "r²SCAN+rVV10", "starting_structure": "a calculated one, made by putting other elements into a structure from the Materials Project or the Crystallography Open Database and relaxing it with the learned potential PET-OMat"}, "values": {"host_band_gap_eV": 2.33, "stable_charges": [0, -1], "transition_levels": [{"charges": "0/-1", "above_valence_band_eV": 1.7, "below_conduction_band_eV": 0.62}], "formation_energy_with_fermi_level_at_valence_band_top_eV": {"0": 0.49, "-1": 2.19}, "formation_energy_with_fermi_level_in_mid_gap_eV": 0.49, "growth_for_these_energies": {"favours_the_defect": "most", "chemical_potentials_from_elements_at_0_K_eV": {"Co": 0.0, "Mg": -1.77}, "in_equilibrium_with": ["the phases into which the crystal would decompose, in its place", "elemental Co", "solid CdTe from the Materials Project", "solid ZnTe from the Materials Project", "solid CoTe₂ from the Materials Project"]}, "unpaired_electrons": {"0": 3, "-1": 2}, "capture_of_a_carrier": {"charge_before": -1, "captures": "hole", "zero_phonon_line_eV": 1.7, "relaxation_energy_eV": 0.17, "mean_phonon_energy_meV": 23, "huang_rhys_factor": 7.5, "classical_barrier_to_nonradiative_capture_eV": 3.4, "emission_peak_if_radiative_eV": 1.53, "emission_width_at_300_K_eV": 0.23}}, "ground_state": {"method": "r²SCAN+rVV10", "program": "our DFT code", "energy_above_hull_meV_per_atom": 15, "magnetic_order": "none"}, "notes_on_the_results": {"notes": ["Aligned by the mean electrostatic potential, HSE06's valence-band top lies 0.26 eV below r²SCAN+rVV10's, and its conduction-band bottom 0.17 eV above r²SCAN+rVV10's, whose gap is 1.90 eV with the supercell's settings. These values leave out spin–orbit coupling, which narrows the ground state's gap by 0.26 eV. Unless it is said below, a deep level stays put while those edges move, so its depth changes by that edge's shift.", "At a charge of 0, with three unpaired electrons and 90% of the atoms' spin on one Co, it has 4 Te at 2.62 Å, where Mg had 4 Te at 2.78 Å. At a charge of −1, with two unpaired electrons and 98% of the atoms' spin on one Co, it has 4 Te at 2.59 to 2.65 Å, where Mg had 4 Te at 2.78 Å.", "These energies put the crystal 15 meV per atom above its competing phases of other formulas, which is within the functional's error, so it is taken as level with them, which narrows the chemical potentials' range or fixes them.", "At a charge of −1 the defect can capture a hole from the valence-band top, which frees 1.70 eV. The atoms then move, by 2.7 amu^½ Å in mass-weighted distance, and give 0.17 eV to phonons, so the emission peaks at 1.53 eV. Of that relaxation, 0.07 eV is the correction for the cell's size, mostly for the ions' polarisation beyond it. The motion and its forces are only those within the cell. By the forces that set off that motion, the phonons' mean energy is 23 meV, and so the Huang–Rhys factor is 7.5. That makes the band 0.15 eV wide at half its height in the cold, and 0.23 eV at 300 K. The two states' parabolas cross 3.4 eV up, which is the classical barrier to capture without light. Any error in HSE06's gap passes into these energies. Stiff modes rule the phonons' mean energy, so the Huang–Rhys factor is a lower bound. This isn't the light of a transition within Co's own d or f shells, which wasn't calculated. In our tests in GaN, this method's emission peaks were 0.15 to 0.9 eV too low.", "These numbers aren't settled, and are only for information. With the Fermi level at the valence-band top, the formation energy came out at 2.31 eV at a charge of +3 and 9.71 eV at −3.", "With the Fermi level less than 0.13 eV below the conduction-band bottom its energy is below zero, so it would form until it had pushed the Fermi level back."]}, "run_times": {"this_property": ["Our DFT code, r²SCAN single point, 2 runs (10 atoms): 8 s (25 k-points) and 16 s (144 k-points) on 4 vCPUs (AMD EPYC).", "Our DFT code, r²SCAN single point with band energies, 5 runs (10 atoms): from 8 s (25 k-points, bands at 6 k-points) to 22 s (25 k-points, bands at 49 k-points) on 4 vCPUs (AMD EPYC), summing to 61 s.", "Our DFT code, HSE06 single point with band energies (10 atoms, 25 k-points, bands at 1 k-point): 42 s on 16 vCPUs (AMD EPYC).", "Our DFT code, r²SCAN DFPT Γ-point phonons, permittivity and Born charges with their ground state (10 atoms, 49 k-points, 200-point k-mesh for the density and further k-points of its own for the field's response): 72 s on 16 vCPUs (AMD EPYC).", "pydefect, finite-size charge corrections, 35 runs: 2 to 3 s each on 4 vCPUs (AMD EPYC), summing to 78 s.", "Its runs, timed or not, include those on the perfect crystal, and any on an element, but not those behind its hull of competing phases."]}}